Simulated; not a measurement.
{"formula": "Ca2LaRu", "space_group": "Pnma", "property": "Mössbauer parameters", "of": {"nucleus": "99Ru"}, "method": {"name": "r²SCAN", "program": "dft", "known_error": "These runs use the DFT code's usual PAW data, as the ground state did."}, "notes": ["The parameters are for atoms at rest. Velocities are for the γ ray of 89.4 keV. The coupling is eQVzz, for the excited level's tabulated quadrupole moment Q of +231 mb (Stone, IAEA, INDC(NDS)-0833, 2021).", "The hyperfine field rests on the calculated magnetic order, leaves out its orbital and dipolar parts, which can be as large, and isn't given as a value. In our tests on two oxides, with parallel spins, it was 0.9 and 2.9 times the measured one.", "The isomer shift is against Ru metal, from the density at the nucleus by a straight line that is fitted to the measured shifts of 11 sites. Four of those are complex ions, which we calculated in salts of our own choice. We haven't compared this nucleus's calculated couplings with measured ones.", "The gradients are those of the magnetic state, whose order, uneven filling of the orbitals or slight distortion can give a site a gradient or an asymmetry that the structure's symmetry forbids.", "Where the asymmetry is near 1, the signs and Vzz's axis say little."], "caution": "The crystal's structure or ground state is in some doubt; see the notes after the results.", "structure": {"cell": {"a": 7.544, "b": 9.919, "c": 6.682}, "sites": [["Ca", "8d", 0.1668, 0.0716, 0.1706], ["La", "4c", 0.0668, 0.25, 0.649], ["Ru", "4c", 0.3557, 0.25, 0.511]], "relaxed_in": "r²SCAN", "starting_structure": "a calculated one from the Alexandria database"}, "values": {"sites": {"Ru": {"isomer_shift_mm_per_s": -0.19, "quadrupole_coupling_mm_per_s": 0.58, "Vzz_1e21_V_per_m2": 7.49, "asymmetry": 0.81, "Vzz_axis": "at 16° to its shortest bond (to La)", "contact_hyperfine_field_T": null}}}, "ground_state": {"method": "r²SCAN", "program": "dft", "energy_above_hull_meV_per_atom": 0, "magnetic_order": "ferromagnetic"}, "notes_on_the_results": {"notes": ["At Ru the calculation gives a contact hyperfine field of +13.3 T, counted as positive along the crystal's net spin moment.", "The remaining notes are on the crystal's structure and ground state.", "DFT often gives a metal weak moments that the real one lacks, so this one's may not be real."]}, "run_times": {"this_property": ["r²SCAN single point with electric field gradients (16 atoms, 400 k-points, spin-polarised): 5.3 min on 16 vCPUs (Intel Xeon).", "r²SCAN single point with electric field gradients on a coarser k-mesh as a check (16 atoms, 180 k-points, spin-polarised): 3.2 min on 16 vCPUs (Intel Xeon).", "Together these used 2.3 vCPU-hours."]}}